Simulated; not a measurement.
{"formula": "Ti2TaPtN", "space_group": "P4/mmm", "property": "Bader charges", "method": {"name": "r²SCAN, with Bader's analysis of the density", "program": "our DFT code", "known_error": "In our tests on over 100 crystals, our DFT code's and VASP's mean charges of an element differed by 0.01 e in the median, and by about 0.3 e at most, in perchlorates, where our DFT code's match a calculation with all the electrons."}, "notes": ["A Bader charge is not an oxidation state: in a salt it's usually smaller, and in an alloy it also counts how the atoms share the space.", "Our own script averages the atoms' charges, and gives any maximum of the density on a bond between two like atoms of a non-metal or metalloid to those atoms.", "Electrons between the atoms, as in an electride, count as an atom's unless the density has a maximum there.", "The values leave out spin–orbit coupling."], "caution": "The crystal's structure or ground state is in some doubt; see the notes after the results.", "structure": {"cell": {"a": 4.081, "c": 4.201}, "sites": [["Ti", "2e", 0, 0.5, 0.5], ["Ta", "1a", 0, 0, 0], ["Pt", "1c", 0.5, 0.5, 0], ["N", "1b", 0, 0, 0.5]], "relaxed_in": "r²SCAN", "starting_structure": "a calculated one from the Alexandria database"}, "values": {"mean_charges_e": {"Ti": 1.48, "Ta": 1.4, "Pt": -2.38, "N": -1.98}, "mean_basin_volumes_Å3": {"Ti": 9.6, "Ta": 13.9, "Pt": 26.6, "N": 10.2}}, "ground_state": {"method": "r²SCAN", "program": "our DFT code", "energy_above_hull_meV_per_atom": 85, "magnetic_order": "ferromagnetic"}, "notes_on_the_results": {"notes": ["The remaining notes are on the crystal's structure and ground state.", "DFT often gives a metal weak moments that the real one lacks, so this one's may not be real."]}, "run_times": {"this_property": ["Our DFT code, r²SCAN single point with Bader charges (5 atoms, 1,152 k-points, spin-polarised): 44 s on 4 vCPUs (AMD EPYC)."]}}